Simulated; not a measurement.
{"formula": "Ba3NbO6", "space_group": "P1", "property": "surface energy and band edges", "of": {"face": "(1 0 -1)", "terminations": ["O, with O at 0.39 Å and O at 1.23 Å beneath it as cut", "O, with O at 0.44 Å, O at 0.88 Å and BaNb at 1.15 Å beneath it as cut"]}, "method": {"name": "r²SCAN on a slab, with HSE06 for the band edges that are marked so", "program": "dft"}, "notes": ["Those differ slightly, which adds to the error of any difference between the runs, and can by itself fail a check.", "The cut breaks 11.0 Ba–O (2.59 to 3.07 Å) and 3.7 Nb–O (1.90 to 2.15 Å) bonds per nm², for the two new faces together.", "The slab's two sides differ, so its energy and stress are their means, and any pair of numbers is in the order of the terminations.", "The slab is bare and stoichiometric. A learned potential (PET-OMat) chose its cut and starting positions, from which r²SCAN relaxed it, with its middle held.", "The remaining notes are on the crystal's structure and ground state.", "Where the moments lie on non-metals, the gap in r²SCAN can be far narrower than a hybrid functional's.", "r²SCAN can choose the wrong magnetic order, or give one to a crystal that really has none."], "caution": "Some of these results are doubtful; see the notes after them.", "structure": {"cell": {"a": 6.105, "b": 6.125, "c": 6.422, "alpha": 61.35, "beta": 61.5, "gamma": 61.22}, "sites": [["Ba", "1a", 0, 0, 0], ["Ba", "1a", 0.2155, 0.2688, 0.2811], ["Ba", "1a", 0.4578, 0.5027, 0.5597], ["Nb", "1a", 0.7297, 0.7628, 0.754], ["O", "1a", 0.4335, 0.9141, 0.6162], ["O", "1a", 0.4518, 0.6162, 0.1041], ["O", "1a", 0.5121, 0.0171, 0.9593], ["O", "1a", 0.8624, 0.4571, 0.6536], ["O", "1a", 0.9048, -0.0029, 0.4729], ["O", "1a", 0.9976, 0.594, 0.9234]], "relaxed_in": "r²SCAN", "starting_structure": "a calculated one from the Alexandria database", "slab": {"atoms": 60, "thickness_A": 19.2, "surface_cell": {"a": 6.12, "b": 8.93, "gamma": 90.7}}}, "values": {"mean_surface_energy_J_per_m2": null, "ionisation_energy_eV": null, "electron_affinity_eV": null}, "ground_state": {"method": "r²SCAN", "program": "dft", "energy_above_hull_meV_per_atom": 93, "magnetic_order": "ferromagnetic", "kind_of_order_is_decided_in_this_method": false}, "notes_on_the_results": {"notes": ["The slab, or the cell that it's set against, may not have kept the crystal's state of spins and orbitals, since the slab has under a quarter of that cell's gap. So its figures are unreliable, and none is given as a value.", "The remaining notes are on the crystal's structure and ground state.", "The magnetic order is undecided, since the lowest states are too close to rank with confidence.", "The gap depends on the order: in r²SCAN and on the same k-points, another state, with opposed spins and no net moment, has a gap that is 0.05 eV wider."], "on_the_method": {"known_error": "None applies, since it gives no value."}}, "run_times": {"this_property": ["The learned potential PET-OMat, first guess at the structure, which DFT may not use (10 atoms): 11 s on 4 vCPUs (AMD EPYC).", "The learned potential PET-OMat, screening and relaxations of candidate slabs, 6 runs (at most 96 atoms): from 81 s (1 face) to 4.4 min (12 faces) on 16 vCPUs, summing to 13 min.", "r²SCAN single point, 35 runs (spin-polarised): from 9 s (20 atoms, 40 k-points) to 19 min (80 atoms, 54 k-points, cell with vacuum) on 16 vCPUs, summing to 2.4 h.", "r²SCAN single point, 3 runs (spin-polarised, cell with vacuum): from 13 min (100 atoms, 45 k-points) to 19 min (120 atoms, 35 k-points) on 32 vCPUs (AMD EPYC), summing to 47 min.", "r²SCAN single point, 3 runs (10 atoms, 80 k-points, spin-polarised): 24 to 27 s each on 4 vCPUs (AMD EPYC), summing to 75 s.", "r²SCAN relaxation in a fixed cell, 7 runs (spin-polarised, cell with vacuum): from 65 s (40 atoms, 6 k-points, 8 steps) to 21 min (100 atoms, 8 k-points, 25 steps) on 16 vCPUs (AMD EPYC), summing to 59 min.", "r²SCAN single point, 2 runs (spin-polarised): 4 s (20 atoms, 120 k-points) and 6 s (10 atoms, 1,323 k-points) on one H100 GPU.", "r²SCAN single point with band energies, 3 runs (spin-polarised, cell with vacuum): from 10 min (120 atoms, 12 k-points, bands at 17 k-points) to 12 min (60 atoms, 63 k-points, bands at 20 k-points) on 16 vCPUs (AMD EPYC), summing to 34 min.", "r²SCAN single point with band energies (10 atoms, 48 k-points, bands at 1 k-point, spin-polarised): 22 s on 4 vCPUs (AMD EPYC).", "HSE06 single point with band energies (10 atoms, 48 k-points, bands at 7 k-points, spin-polarised): 3.0 min on 16 vCPUs (AMD EPYC).", "HSE06 single point (40 atoms, 12 k-points, spin-polarised, cell with vacuum): 5.9 min on 16 vCPUs (AMD EPYC).", "r²SCAN single point, 2 runs (40 atoms, spin-polarised, cell with vacuum): 2.9 min (16 k-points) and 14 min (81 k-points) on 16 vCPUs (AMD EPYC).", "Together these used 99 vCPU-hours and 10 s of an H100.", "These runs were for 10 cuts of its faces together."]}}